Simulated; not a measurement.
{"formula": "Fe3Ni4Ir", "space_group": "C2/m", "property": "orbital make-up of the electronic states", "method": {"name": "r²SCAN, with Löwdin's projections of the states", "program": "our DFT code", "known_error": "In our tests on 61 crystals, our DFT code and VASP agreed within 0.05 eV on a centre and 1 point on a share nine times in ten, but another choice of orbitals often changes a share by 10 to 60% of itself, and typically moves a centre by 0.1 eV, or by 0.3 for an early metal's d and 0.7 for a metal's p."}, "notes": ["Our DFT code projects the states on free atoms' orbitals, made orthogonal by Löwdin's method, and our own script averages over energy, so counts and shares are approximate.", "A shell's centre is the mean energy of the middle 80% of its filled states, over all its element's atoms, and its marks are the means around their 10% and 90% points. Its count includes its share of the bonds, so a formally empty shell has one too.", "Energies are from the Fermi level, and states are counted down to −12 eV. A shell may have gaps between its marks, so its centre is a mean and needn't be a level. Weight in a distant band can pull a mark far out, and the centre too.", "Densities of states are of both spins, and are converged to about 5%, except beside narrow peaks and in dips. Those at the Fermi level are averaged over about 0.1 eV, so beside a steep edge they take in its tail.", "The rest of the states lies in shells that aren't named, such as most elements' outer s, or in no orbital, as between the atoms. Most metals' empty p shells aren't projected on, so their neighbours' counts and shares take in part of that weight.", "These states are calculated without spin–orbit coupling, which would split Ir 5d.", "The remaining notes are on the crystal's structure and ground state.", "r²SCAN puts the magnetic metals Cr, Fe and Co too low in energy beside many of their compounds, so one that has been made can seem unstable, most of all where that element is among its competing phases.", "The magnetic orders were compared without spin–orbit coupling, which is strong on Ir, and can change which is lowest.", "r²SCAN can give a metal moments that are too large, or that the real one lacks, and can choose the wrong order."], "structure": {"cell": {"a": 8.079, "b": 3.586, "c": 7.158, "beta": 116.43}, "sites": [["Fe", "2a", 0, 0, 0], ["Fe", "4i", 0.4968, 0, 0.2451], ["Ni", "4i", 0.2471, 0, 0.372], ["Ni", "4i", 0.2532, 0, 0.8774], ["Ir", "2c", 0, 0, 0.5]], "relaxed_in": "r²SCAN", "starting_structure": "a calculated one from the Alexandria database"}, "values": {"filled_shells": {"Fe 3d": {"electrons_per_atom": 6.6, "centre_eV": -3.15, "lower_mark_eV": -5.2, "upper_mark_eV": -0.9}, "Ni 3d": {"electrons_per_atom": 8.8, "centre_eV": -2.31, "lower_mark_eV": -4.4, "upper_mark_eV": -0.9}, "Ir 5d": {"electrons_per_atom": 8.1, "centre_eV": -3.43, "lower_mark_eV": -5.6, "upper_mark_eV": -0.7}}, "states_at_the_fermi_level_per_eV_per_atom": 0.53, "mean_states_per_eV_per_atom_in_ranges_from_the_fermi_level": {"−1.5 to 0 eV": 1.34, "−0.3 to 0 eV": 0.77, "0 to 0.3 eV": 0.43, "0 to 1.5 eV": 0.75}, "shares_at_the_fermi_level_percent": {"Ni 3d": 38, "Fe 3d": 31, "Ir 5d": 15, "the rest": 16}, "states_at_the_fermi_level_per_eV_per_atom_of_its_element": {"Fe 3d": 0.44, "Ni 3d": 0.41, "Ir 5d": 0.64}}, "ground_state": {"method": "r²SCAN", "program": "our DFT code", "energy_above_hull_meV_per_atom": 42, "magnetic_order": "ferromagnetic"}, "notes_on_the_results": {"notes": ["Within 1.5 eV of the Fermi level the density of states, per eV and atom and averaged over about 0.1 eV, is highest (2.33) at the lower end of that range. Within 1.5 eV of the Fermi level it is lowest (0.40) at +0.25 eV."]}, "run_times": {"this_property": ["Our DFT code, r²SCAN single point with density of states (8 atoms, 11×11×11 k-mesh, 21×21×21 k-mesh for the density of states, spin-polarised): 4.4 min on 16 vCPUs (AMD EPYC)."]}}